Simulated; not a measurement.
{"formula": "Li2MgBr4", "space_group": "Cmmm", "property": "point defect", "of": {"defect": "interstitial Br"}, "method": {"name": "DD-RSH-CAM supercell at one k-point, with the atoms held where r²SCAN left them after a search in PBEsol, and corrected for its size", "program": "VASP 6.6.1, with our DFT code for the band gap and the permittivities, and pydefect 0.10.1 for the correction"}, "notes": ["Charges from +3 to −1 were calculated, in a supercell of 56 atoms whose images lie 11.0 Å apart. There, at one mean-value k-point, away from Γ, VASP relaxed 16 defect structures with PBEsol, and then, with r²SCAN, the best at each charge that the defect held. A relaxation stops, often at its first step in the second functional, once it is predicted to gain under 4 meV more in the first or 8 meV in the second, and that gain is counted. One that runs out of steps may have up to 50 meV left. The size correction (after Kumagai and Oba) uses a static permittivity of 9.3 to 10.4 by axis.", "Each charge's spin was chosen at a k-point that splits degenerate levels, and in PBEsol unless another came close there, so a higher one may be the true one. Only its likeliest places were calculated, so a lower one may have been missed. Only the nearest neighbours are listed, so longer bonds may be left out.", "The remaining notes are on the crystal's structure and ground state.", "The gap of a halide in r²SCAN is typically 25 to 35% too narrow, by our tests."], "caution": "Some of these results are doubtful; see the notes after them.", "values": {"host_band_gap_eV": 7.46, "stable_charges": [1, 0, -1], "further_charges_may_be_stable": true, "transition_levels": [{"charges": "+1/0", "above_valence_band_eV": 3.06, "below_conduction_band_eV": 4.41}, {"charges": "0/-1", "above_valence_band_eV": 3.78, "below_conduction_band_eV": 3.69}]}, "structure": {"cell": {"a": 7.791, "b": 11.025, "c": 3.864}, "sites": [["Li", "4e", 0.25, 0.25, 0], ["Mg", "2c", 0.5, 0, 0.5], ["Br", "4g", 0.2615, 0, 0], ["Br", "4j", 0, 0.2579, 0.5]], "relaxed_in": "r²SCAN", "starting_structure": "a calculated one from the Materials Project"}, "ground_state": {"method": "r²SCAN", "program": "our DFT code", "energy_above_hull_meV_per_atom": 2, "magnetic_order": "none"}, "notes_on_the_results": {"notes": ["VASP then ran DD-RSH-CAM on five of the defect's structures and on the perfect cell, with the atoms held. Those are the states that were stable in r²SCAN or might become so, and the hybrid hasn't tested any other charge. The valence-band top is the perfect cell's highest level, moved by r²SCAN's step from its k-point to the true top, and the gap of 7.5 eV is DD-RSH-CAM's by our DFT code. DD-RSH-CAM's share of exact exchange falls from 100% at short range to 32% at long range, which is the inverse of the crystal's electronic permittivity, and is half way between at 0.4 Å.", "A charge of +2 or +3 isn't counted, since its last carriers may belong to the host, and stay near the defect only in so small a cell. But it may be a real state of the defect.", "As the Fermi level rises through the gap, the defect's charge seems to go from +3 to +2, then +1, then 0, then −1. (+3/+2) isn't settled, and came out 0.19 eV above the valence-band top and 7.27 eV below the conduction-band bottom. (+2/+1) isn't settled, and came out 0.22 eV above the valence-band top and 7.24 eV below the conduction-band bottom. (+1/0) lies 3.06 eV above the valence-band top and 4.41 eV below the conduction-band bottom. (0/−1) lies 3.78 eV above the valence-band top and 3.69 eV below the conduction-band bottom.", "Counting from the valence-band top, the study from r²SCAN's energies, in HSE06's gap of 5.8 eV, has (+1/0) at 2.33 eV; (0/−1) at 3.05 eV. That puts (+1/0) 3.47 eV and (0/−1) 2.76 eV below HSE06's conduction-band bottom.", "At a charge of −1, it has 2 Li at 2.44 Å and 2 Mg at 2.64 Å, and 2 Br atoms have moved 1.0 Å away from it. At a charge of 0, with one unpaired electron and 88% of the atoms' spin on two Br, it has 2 Li at 2.55 Å and 3 Br at 2.66 to 3.09 Å, and one Br atom has moved 1.0 Å away from it. At a charge of +1, it has 2 Br at 2.48 Å. At a charge of +2, with one unpaired electron and 41% of the atoms' spin on one Br, it has 2 Br at 2.47 Å. At a charge of +3, it has 6 Br at 2.56 to 3.09 Å.", "At a charge of +3, DD-RSH-CAM leaves a force of 0.9 eV/Å, net of any in the perfect cell, on an atom, so that state might gain up to some tenths of an eV by relaxing.", "That near the valence-band top, and at so high a charge, (+3/+2) and (+2/+1) may not lie in the gap at all, given the error of the correction for the cell's size. The search stops at a charge of +3, though the defect has more electrons to lose. So a level may be missing where the Fermi level is low.", "The remaining notes are on the crystal's structure and ground state.", "Learned potentials relaxed some other structures of this formula and put them higher, and DFT didn't calculate them, so one may still be lower."], "on_the_method": {"known_error": "This sort of defect wasn't checked systematically, but donors' levels deeper than 0.1 eV were 0.4 eV from measured ones on average, and anion vacancies' 0.2 eV."}}, "run_times": {"this_property": ["Our DFT code, r²SCAN DFPT permittivity and Born charges with their ground state (7 atoms, 54 k-points, further k-points of its own for the field's response): 16 s on 4 vCPUs (AMD EPYC).", "Our DFT code, RPA@r²SCAN dielectric matrix at one q-point with its ground state (7 atoms, 2 k-points, 692 empty bands, 150 eV screening cutoff): 10 s on 16 vCPUs (Intel Xeon).", "Our DFT code, DD-RSH-CAM single point (7 atoms, 45 k-points): 27 s on 16 vCPUs (Intel Xeon).", "Our DFT code, DD-RSH-CAM's screened stand-in single point with band energies (7 atoms, 45 k-points, bands at 1 k-point): 19 s on 16 vCPUs (Intel Xeon).", "Our DFT code, r²SCAN single point (7 atoms, 54 k-points): 5 s on 4 vCPUs (Intel Xeon).", "Our DFT code, HSE06 single point with band energies (7 atoms, 45 k-points, bands at 1 k-point): 10 s on 16 vCPUs (Intel Xeon).", "Our DFT code, r²SCAN single point with band energies (7 atoms, 128 k-points, bands at 4 k-points): 6 s on 4 vCPUs (Intel Xeon).", "Our DFT code, r²SCAN DFPT Γ-point phonons, permittivity and Born charges with their ground state (7 atoms, 54 k-points, further k-points of its own for the field's response): 15 s on 16 vCPUs (AMD EPYC).", "pydefect, finite-size charge corrections, 22 runs: 2 to 3 s each on 4 vCPUs, summing to 48 s.", "Its runs, timed or not, include those on the perfect crystal, and the semilocal search for the defect's structures."]}}